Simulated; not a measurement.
{"formula": "Ca2GeO4", "space_group": "Pnma", "property": "point defect", "of": {"defect": "Li on Ca's site", "site": ["Ca", "4a", 0, 0, 0]}, "method": {"name": "DD-RSH-CAM supercell at one k-point, with the atoms relaxed from where r²SCAN left them after a search in PBEsol, and corrected for its size, with r²SCAN's changes of energy in a larger supercell of 280 atoms", "program": "VASP 6.6.1, with our DFT code for the band gap and the permittivities, and pydefect 0.10.1 for the correction", "known_error": "Four deep acceptors' levels were 0.4 to 1.2 eV deeper than measured; those tests had no larger supercell and no relaxation in the hybrid."}, "notes": ["This Li has no valence electron left to give once the defect's charge is −1, so at +1 the further holes are on the host's atoms. Only the nearest neighbours are listed, so longer bonds may be left out. An element's sites are numbered in the order in which the structure lists them.", "The remaining notes are on the crystal's structure and ground state.", "The gap in r²SCAN is typically 20 to 30% too narrow, by our tests."], "caution": "Some of these results are doubtful; see the notes after them.", "values": {"host_band_gap_eV": 7.69, "stable_charges": [1, 0, -1], "further_charges_may_be_stable": true, "transition_levels": [{"charges": "+1/0", "above_valence_band_eV": 1.81, "below_conduction_band_eV": 5.88}, {"charges": "0/-1", "above_valence_band_eV": 2.89, "below_conduction_band_eV": 4.8}], "capture_of_a_carrier": {"charge_before": 0, "captures": "electron", "zero_phonon_line_eV": 4.8, "relaxation_energy_eV": 1.56, "mean_phonon_energy_meV": 61, "huang_rhys_factor": 25.6, "classical_barrier_to_nonradiative_capture_eV": 1.7, "emission_peak_if_radiative_eV": 3.25, "emission_width_at_300_K_eV": 0.8}}, "structure": {"cell": {"a": 11.388, "b": 6.778, "c": 5.238}, "sites": [["Ca", "4a", 0, 0, 0], ["Ca", "4c", 0.2204, 0.25, 0.4922], ["Ge", "4c", 0.4039, 0.25, 0.9303], ["O", "4c", 0.0461, 0.25, 0.7124], ["O", "4c", 0.4072, 0.25, 0.2634], ["O", "8d", 0.1637, 0.5438, 0.2837]], "relaxed_in": "r²SCAN", "starting_structure": "a measured one from the Crystallography Open Database"}, "ground_state": {"method": "r²SCAN", "program": "our DFT code", "energy_above_hull_meV_per_atom": 0, "magnetic_order": "none"}, "notes_on_the_results": {"notes": ["Charges from +1 to −1 were calculated, in a supercell of 112 atoms whose images lie 12.5 Å apart. There, at one mean-value k-point, away from Γ, VASP relaxed 65 defect structures with PBEsol, and then, with r²SCAN, the best at each charge that the defect held. A relaxation stops, often at its first step in the second functional, once it is predicted to gain under 4 meV more in the first or 8 meV in the second, and that gain is counted. One that runs out of steps may have up to 50 meV left. The size correction (after Kumagai and Oba) uses a static permittivity of 7.6 to 8.1 by axis. Each of two sites of Ca had its own search through the charges. The numbers here are for the site Ca1, on which the defect costs least in r²SCAN, to within 0.05 eV, at a charge of 0.", "VASP then relaxed the perfect cell and four of the defect's structures in DD-RSH-CAM, on the same lattice. The perfect cell's atoms moved by up to 0.04 Å, which gained 1.21 eV, and the defect's structures were given the same moves beforehand. The valence-band top is the perfect cell's highest level, moved by r²SCAN's step from its k-point to the true top. The gap of 7.69 eV is DD-RSH-CAM's by our DFT code on r²SCAN's structure, plus the 0.09 eV by which relaxing widened it at the cell's k-point. DD-RSH-CAM's share of exact exchange falls from 100% at short range to 33% at long range, which is the inverse of the crystal's electronic permittivity, and is half way between at 0.3 Å.", "With r²SCAN, VASP also relaxed the states that are stable or nearly so in a larger supercell, of 280 atoms whose images lie 16.9 Å apart, and corrected them likewise. That changed their energies by 0.00 eV at 0 and −0.02 eV at −1. DD-RSH-CAM wasn't run in that cell, and its energies at those charges are given the same changes.", "As the Fermi level rises through the gap, the defect's charge goes from +1 to 0, then −1. (+1/0) lies 1.81 eV above the valence-band top and 5.88 eV below the conduction-band bottom. (0/−1) lies 2.89 eV above the valence-band top and 4.80 eV below the conduction-band bottom.", "Counting from the valence-band top, the study from r²SCAN's energies, in HSE06's gap of 5.5 eV, has (0/−1) at 1.78 eV. That puts (0/−1) 3.68 eV below HSE06's conduction-band bottom. That study's energy at a charge of 0 isn't plain r²SCAN's, whose self-interaction tends to spread a carrier. The trapped hole's energy is taken from its orbital, as calculated in the same structure without that carrier.", "At a charge of −1, it has 6 O at 2.22 to 2.49 Å, where Ca had 6 O at 2.33 to 2.40 Å. At a charge of 0, with one unpaired electron and 90% of the atoms' spin on one O, it has 5 O at 2.06 to 2.50 Å, where Ca had 6 O at 2.33 to 2.40 Å (of which 1 O is now 3.02 Å away), and lies 0.4 Å off the site. At a charge of +1, it has 5 O at 2.00 to 2.40 Å, where Ca had 6 O at 2.33 to 2.40 Å (of which 1 O is now 2.75 Å away), and lies 0.5 Å off the site, and 2 O atoms have moved 1.0 to 1.1 Å off their sites, and two O have formed a bond of 1.45 Å.", "The defect's own relaxation in DD-RSH-CAM gained 0.12 eV at +1, 0.74 eV at 0 and 0.01 eV at −1. With self-interaction taken out, the study in r²SCAN traps a hole 1.78 eV from the valence-band top, at a charge of 0. Methods can differ by half an eV or more on such a carrier, even on one structure.", "At a charge of 0 the defect can capture an electron from the conduction-band bottom, which frees 4.80 eV. The atoms then move, by 2.9 amu^½ Å in mass-weighted distance, and give 1.56 eV to phonons, so the emission peaks at 3.25 eV. Of that relaxation, 0.33 eV is the correction for the cell's size, mostly for the ions' polarisation beyond it. The motion and its forces are only those within the cell. By the forces that set off that motion, the phonons' mean energy is 61 meV, and so the Huang–Rhys factor is 26. That makes the band 0.72 eV wide at half its height in the cold, and 0.80 eV at 300 K. The two states' parabolas cross 1.7 eV up, which is the classical barrier to capture without light. Any error in DD-RSH-CAM's gap passes into these energies. Stiff modes rule the phonons' mean energy, so the Huang–Rhys factor is a lower bound. This hybrid's light wasn't checked against measurement.", "The levels on the other site are only for information, and are from r²SCAN's energies in the first supercell, counted from HSE06's valence-band top. On Ca2 it costs 0.70 eV more in mid-gap, and has (+2/0) unsettled at 0.73 eV; (0/−1) at 1.77 eV.", "No starting structure put a second hole into the first one's distortion, so a state with two may lie lower than any here, which would deepen its level or add one.", "In the study in r²SCAN, the last hole at a charge of +1 is bound hardly more deeply, if at all, than one that traps itself in the perfect crystal, which gains 0.78 eV with its self-interaction avoided. So it may belong or pass to the host, and that charge may not be stable. In our tests on nine oxides of Zn, Cd or main-group metals, DD-RSH-CAM's gap was always wider than the measured one, by 0.7 eV on average. So this gap may be too wide, and levels may lie nearer one edge or both than is given.", "The remaining notes are on the crystal's structure and ground state.", "Learned potentials relaxed some other structures of this formula and put them higher, and DFT didn't calculate them, so one may still be lower."]}, "run_times": {"this_property": ["Our DFT code, r²SCAN DFPT permittivity and Born charges with their ground state (28 atoms, 24 k-points, further k-points of its own for the field's response): 15 s on 16 vCPUs (AMD EPYC).", "Our DFT code, RPA@r²SCAN dielectric matrix at one q-point with its ground state (28 atoms, 2 k-points, 1,687 empty bands, 150 eV screening cutoff): 64 s on 16 vCPUs (AMD EPYC).", "Our DFT code, DD-RSH-CAM single point (28 atoms, 18 k-points): 99 s on 16 vCPUs (AMD EPYC).", "Our DFT code, DD-RSH-CAM's screened stand-in single point with band energies (28 atoms, 18 k-points, bands at 6 k-points): 3.4 min on 16 vCPUs (AMD EPYC).", "Our DFT code, r²SCAN single point (28 atoms, 24 k-points): 15 s on 4 vCPUs (AMD EPYC).", "Our DFT code, HSE06 single point with band energies (28 atoms, 18 k-points, bands at 6 k-points): 3.6 min on 16 vCPUs (AMD EPYC).", "Our DFT code, r²SCAN single point with band energies (28 atoms, 64 k-points, bands at 4 k-points): 23 s on 16 vCPUs (AMD EPYC).", "Our DFT code, r²SCAN DFPT Γ-point phonons, permittivity and Born charges with their ground state (28 atoms, 24 k-points, further k-points of its own for the field's response): 71 s on 16 vCPUs (AMD EPYC).", "pydefect, finite-size charge corrections, 87 runs: 2 to 4 s each on 4 vCPUs, summing to 4.0 min.", "Its runs, timed or not, include those on the perfect crystal, and the semilocal search for the defect's structures."]}}